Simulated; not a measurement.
{"formula": "RbAgAc2F8", "space_group": "Pmmm", "property": "effective masses", "method": {"name": "r²SCAN without spin–orbit coupling or phonons, as the bare bands' conductivity masses, averaged over each edge's carriers at 300 K", "program": "The DFT code and BoltzTraP2 26.3.1"}, "notes": ["A carrier's mass is the harmonic mean over directions.", "The distance to the next band is the least at one k-point, among the states within 0.1 eV of the edge.", "Spin–orbit coupling on its heavy atoms can change the masses markedly.", "Values are capped at 50 mₑ. A heavier mass is only rough, and the interpolation's noise can make it far too light.", "The remaining notes are on the crystal's structure and ground state.", "r²SCAN puts Cu's and Ag's filled d levels too high, so such a compound's gap is typically 1 to 2 eV too narrow, and can close.", "With spin–orbit coupling a gap in r²SCAN is usually too narrow, so it needn't be nearer the real one than the gap without."], "caution": "Some of these results are doubtful; see the notes after them.", "structure": {"cell": {"a": 4.234, "b": 6.137, "c": 8.428}, "sites": [["Rb", "1a", 0, 0, 0], ["Ag", "1c", 0, 0, 0.5], ["Ac", "2t", 0.5, 0.5, 0.2553], ["F", "2o", 0.5, 0.2851, 0], ["F", "2p", 0.5, 0.2673, 0.5], ["F", "4u", 0, 0.2766, 0.2635]], "relaxed_in": "r²SCAN", "starting_structure": "a calculated one from the Alexandria database"}, "values": {"electron_mass_mₑ": 0.65, "electron_masses_by_direction_mₑ": {"along b": 0.6, "along a": 0.61, "along c": 0.78}, "electron_density_of_states_mass_mₑ": 0.64, "effective_density_of_conduction_states_at_300_K_per_cm3": 1.3e+19, "conduction_bottom_at": "Γ", "distance_to_the_next_conduction_band_eV": 2.12, "hole_mass_mₑ": 21, "hole_masses_by_direction_mₑ": {"along b": 14, "along a": 14, "along c": "over 50"}, "hole_density_of_states_mass_mₑ": 28, "effective_density_of_valence_states_at_300_K_per_cm3": 3.7e+21, "valence_top_at": "Γ", "distance_to_the_next_valence_band_eV": 0.0}, "ground_state": {"method": "r²SCAN", "program": "dft", "energy_above_hull_meV_per_atom": 67, "magnetic_order": "none"}, "notes_on_the_results": {"notes": ["Holes, whose edge lies at Γ: 13.5 mₑ along b, 14.1 along a and 880 along c, with a harmonic mean of 20.5. Their density-of-states mass, with all bands and valleys, is 28.0 mₑ. Two bands meet at the edge, to within 5 meV.", "The remaining notes are on the crystal's structure and ground state.", "The crystal's relaxation began in space group P2/m with 12 atoms in the primitive cell, and ended within 0.03 Å of the higher symmetry of space group Pmmm."], "on_the_method": {"known_error": "We have no test on bands as narrow as its holes', whose masses depend strongly on the functional, and whose real carriers often hop as small polarons, while in our tests the electrons' masses of 12 semiconductors were 8% off HSE06's."}}, "run_times": {"this_property": ["r²SCAN single point with band energies, 5 runs (12 atoms, 48 k-points): from 6 s (bands at 77 k-points) to 45 s (bands at 320 k-points) on 16 vCPUs (Intel Xeon), summing to 1.9 min.", "r²SCAN single point with band energies (12 atoms, 48 k-points, bands at 1 k-point): 13 s on 4 vCPUs (Intel Xeon).", "BoltzTraP2, band interpolation and Boltzmann transport (12 atoms, 5 bands, 385 irreducible k-points): 6 s on 4 vCPUs (Intel Xeon).", "Together these used 32 vCPU-minutes."]}}